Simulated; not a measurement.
{"material": "Cmcm ZrSi(001) on I4/mcm Mo₅Ge₃(101)", "family": "joints between two conductors", "design": {"substrate": "Mo5Ge3", "film": "ZrSi", "fit": 1}, "method": "One abrupt interface between two stoichiometric slabs in vacuum, at 0 K, with the film strained to the substrate. Indices are on the axes of each space group's standard setting. Each crystal was relaxed beforehand in r²SCAN+rVV10 in VASP. The learned potential PET-MAD ranked its faces and endings, and with D3 chose the arrangement, and but for magnetic metals and some other magnets set the film's thinning and inner displacements and each slab's far face, which DFT holds as they are. r²SCAN+rVV10 in our DFT code (PAW, 480 eV, dipole correction) relaxed up to 6 Å on each side of the interface, and the same atoms of each slab alone, for up to three pairs of endings. The values are those of the pair with the highest work of separation less the cost of its two cuts, which is the potential's less what the bare slabs gain in DFT.", "check_against_measurements": {"summary": "The works were compared with published values for 30 pairs. The 6 pairs of solid elements, whose values rest on estimated surface energies, were 0.27 J/m² off (root mean square), but the 24 of a metal on a carbide, nitride or boride, mostly measured as liquid drops and then raised by 28% (the median by which the solid metals' calculated surface energies exceed their liquids' measured surface tensions), were 1.3 J/m² too high on average, and their differences hardly beat predicting none (1.15 against 1.26 J/m²). The work functions of 41 faces, nearly all of elements, were 0.31 eV off, and 0.11 eV too low on average. Works between other compounds, and the distance, are unchecked. About a fifth of the library was added after this comparison: most of its magnets, ordered alloys and semimetals, every crystal of over 24 atoms, and those with Pr, Nd or a noble gas.", "properties": {"work of separation": {"bar": "missed, with an error in a change of 1.18 J/m², against a bar of 0.45 and 1.44 for predicting no change", "least_change_taken_as_resolved": "1.45 J/m²"}, "contact potential": {"bar": "missed, with an error in a change of 0.41 eV, against a bar of 0.30 and 0.82 for predicting no change", "least_change_taken_as_resolved": "0.45 eV"}}}, "warnings": ["Nothing tests how far the two crystals would react in time, or whether this interface could be grown. Other faces, endings or oxygen contents can give very different values."], "caution": "Some of these results are doubtful; see the notes after them.", "substrate": {"formula": "Mo5Ge3", "space_group": "I4/mcm", "lattice_lengths_A": [9.832, 9.832, 4.953], "face": "(101)", "cells_in_the_ending": 1, "outer_planes_before_relaxing": "Mo, Mo at 0.7 Å, MoGe at 1.2 Å, Mo₂Ge at 1.5 Å", "on_the_relaxed_bare_face": "each element's outermost atom lies at a depth of 0.0 Å for Ge and 0.1 Å for Mo", "bare_work_function_eV": 4.37}, "film": {"formula": "ZrSi", "space_group": "Cmcm", "lattice_lengths_A": [3.763, 9.933, 3.751], "face": "(001)", "cells_in_the_ending": 1, "outer_planes_before_relaxing": "ZrSi, ZrSi at 1.9 Å", "on_the_relaxed_bare_face": "each element's outermost atom lies at a depth of 0.0 Å for Si and 0.2 Å for Zr", "note": "The lattice lengths are the unstrained crystal's, and the bare levels the strained film's.", "bare_work_function_eV": 3.57}, "fit": "3 cells of ZrSi(001) on 1 of Mo₅Ge₃(101), with [310] along [1-1-1], in 54.1 Å² and 90 atoms; the film is strained by −1.0% and −2.5% in the plane and +1.7% along its normal", "values": {"work_of_separation_J_per_m2": 4.08, "shortest_distance_across_A": 2.42, "contact_potential_eV": -0.8}, "standard_errors": {}, "definitions": {"work_of_separation_J_per_m2": "The energy to part the interface into two relaxed slabs, with the film still strained.", "shortest_distance_across_A": "The shortest distance between an atom of the substrate and one of the film.", "contact_potential_eV": "The film's work function less the substrate's, on the bare faces that join."}, "search": ["the learned potential PET-MAD, with D3's dispersion, relaxed 48 placings of 3 pairs of endings, and has a work of separation of 4.52 J/m² for this one", "Mo₅Ge₃ ends, before relaxing and in one cell of its face, in Mo, Mo at 0.7 Å, MoGe at 1.2 Å, Mo₂Ge at 1.5 Å", "ZrSi ends, before relaxing and in one cell of its face, in ZrSi, ZrSi at 1.9 Å"], "other_endings": ["in the same DFT with Mo₅Ge₃ ending in Mo, MoGe at 0.5 Å, Mo₂Ge at 0.8 Å, Ge at 1.1 Å, which ranks 0.54 J/m² behind: contact potential −0.92 eV and work of separation 3.44 J/m², with a bare work function of 4.49 eV for Mo₅Ge₃ and Si–Mo nearest across (its joined cell's furthest atom, of Si, moved 0.42 Å)", "in the same DFT with Mo₅Ge₃ ending in MoGe, Mo₂Ge at 0.4 Å, Ge at 0.7 Å, Mo at 1.1 Å, which ranks 0.85 J/m² behind: contact potential −1.02 eV and work of separation 3.23 J/m², with a bare work function of 4.59 eV for Mo₅Ge₃ and Si–Ge nearest across (its joined cell's furthest atom, of Mo, moved 0.43 Å)"], "bonding": "shortest distance across 2.42 Å (Si–Mo, the film's atom first); contacts within 1.17 times their covalent radii and 0.7 Å of both atoms' shortest: Si–Mo 12.9 per nm² at 2.42–2.70 Å, Zr–Ge 5.5 per nm² at 2.63–2.97 Å, Zr–Mo 14.8 per nm² at 2.87–3.30 Å", "structure": {"cell_A": [[7.38, 0.0, 0.0], [0.831, 7.333, 0.0], [0.0, 0.0, 38.4]], "symbols": "Ge Mo Mo Ge Mo Ge Mo Mo Ge Mo Mo Ge Mo Ge Mo Mo Ge Mo Mo Ge Mo Ge Mo Mo Ge Mo Mo Ge Mo Ge Mo Mo Ge Mo Mo Ge Mo Ge Mo Mo Ge Mo Mo Ge Mo Ge Mo Mo Zr Si Zr Si Zr Si Zr Si Zr Si Zr Si Zr Si Zr Si Zr Si Zr Si Zr Si Zr Si Zr Si Zr Si Zr Si Zr Si Zr Si Zr Si Zr Si Zr Si Zr Si", "substrate_atoms": 48, "positions_from_the_learned_potential_A": [[0.74, 2.92, 6.61], [6.93, 5.2, 7.07], [0.39, 0.41, 6.97], [4.56, 4.1, 6.71], [3.03, 1.95, 7.27], [5.09, 0.29, 7.16], [2.13, 4.8, 7.82], [6.1, 2.41, 8.29], [3.12, 7.06, 8.54], [5.18, 5.57, 9.01], [7.82, 7.02, 9.09], [3.82, 3.37, 9.14], [1.33, 2.13, 9.23], [7.41, 4.34, 9.51], [4.29, 0.82, 9.84], [2.3, 5.09, 10.52], [6.57, 1.52, 10.94], [5.32, 3.74, 11.24], [7.01, 6.25, 11.32], [2.91, 2.59, 11.31], [1.48, 0.31, 11.36], [4.4, 6.14, 11.66], [0.48, 3.46, 12.06], [4.5, 0.99, 12.74], [1.42, 5.64, 13.14], [3.49, 4.14, 13.42], [6.18, 5.52, 13.51], [2.08, 1.86, 13.51], [7.03, 0.71, 13.59], [5.77, 2.95, 13.85], [3.5, 6.68, 14.26], [0.67, 3.63, 14.94], [4.94, 0.04, 15.35], [3.67, 2.3, 15.55], [5.32, 4.79, 15.74], [1.26, 1.11, 15.69], [8.05, 6.16, 15.76], [2.73, 4.63, 16.13], [6.23, 2.02, 16.38], [3.67, 6.83, 17.14], [7.14, 4.25, 17.56], [1.8, 2.61, 17.84], [4.55, 4.13, 18.07], [0.42, 0.3, 17.87], [6.28, 6.68, 17.96], [4.11, 1.53, 18.05], [1.89, 5.16, 18.72], [6.43, 2.18, 19.04], [0.99, 0.26, 31.61], [3.72, 5.47, 31.79], [1.82, 4.85, 29.85], [7.37, 6.89, 29.83], [0.99, 0.27, 27.93], [3.63, 5.57, 27.93], [1.82, 4.85, 26.05], [7.38, 6.88, 26.05], [0.98, 0.27, 24.15], [3.62, 5.56, 24.17], [1.85, 4.87, 22.21], [7.36, 6.86, 22.28], [0.99, 0.29, 20.45], [3.88, 5.76, 20.04], [6.47, 5.15, 31.61], [0.98, 3.03, 31.79], [6.46, 2.41, 29.85], [4.64, 4.45, 29.83], [6.46, 5.16, 27.93], [0.9, 3.13, 27.93], [6.47, 2.4, 26.05], [4.64, 4.44, 26.05], [6.46, 5.16, 24.17], [0.9, 3.14, 24.14], [6.47, 2.39, 22.22], [4.64, 4.48, 22.29], [6.49, 5.05, 20.37], [1.02, 3.16, 20.24], [3.73, 2.7, 31.61], [5.63, 0.58, 31.79], [4.55, 7.29, 29.85], [1.9, 2.0, 29.83], [3.73, 2.71, 27.93], [5.54, 0.68, 27.93], [4.56, 7.29, 26.05], [1.91, 1.99, 26.05], [3.73, 2.72, 24.17], [5.54, 0.69, 24.16], [4.52, 7.28, 22.33], [1.91, 2.02, 22.28], [3.72, 2.81, 20.46], [5.35, 0.46, 20.37]], "relaxed_positions_A": [[0.74, 2.92, 6.61], [6.93, 5.2, 7.07], [0.39, 0.41, 6.97], [4.56, 4.1, 6.71], [3.03, 1.95, 7.27], [5.09, 0.29, 7.16], [2.13, 4.8, 7.82], [6.1, 2.41, 8.29], [3.12, 7.06, 8.54], [5.18, 5.57, 9.01], [7.82, 7.02, 9.09], [3.82, 3.37, 9.14], [1.33, 2.13, 9.23], [7.41, 4.34, 9.51], [4.29, 0.82, 9.84], [2.3, 5.09, 10.52], [6.57, 1.52, 10.94], [5.32, 3.74, 11.24], [7.01, 6.25, 11.32], [2.91, 2.59, 11.31], [1.48, 0.31, 11.36], [4.4, 6.14, 11.66], [0.48, 3.46, 12.06], [4.5, 0.99, 12.74], [1.42, 5.64, 13.14], [3.49, 4.14, 13.42], [6.18, 5.52, 13.51], [2.08, 1.86, 13.51], [7.03, 0.71, 13.59], [5.79, 2.96, 13.85], [3.5, 6.68, 14.23], [0.68, 3.64, 15.0], [4.95, 0.03, 15.33], [3.68, 2.27, 15.55], [5.33, 4.79, 15.78], [1.25, 1.09, 15.72], [8.07, 6.16, 15.76], [2.75, 4.62, 16.17], [6.22, 2.02, 16.36], [3.71, 6.84, 17.17], [7.16, 4.24, 17.6], [1.79, 2.56, 17.84], [4.54, 4.15, 18.11], [0.41, 0.27, 17.92], [6.25, 6.68, 17.94], [4.12, 1.55, 18.07], [1.94, 5.19, 18.73], [6.42, 2.19, 19.08], [1.0, 0.24, 31.66], [3.73, 5.46, 31.84], [1.82, 4.83, 29.9], [7.38, 6.88, 29.87], [1.0, 0.25, 27.98], [3.64, 5.56, 27.98], [1.83, 4.83, 26.09], [7.38, 6.87, 26.1], [0.99, 0.26, 24.19], [3.63, 5.54, 24.22], [1.86, 4.84, 22.27], [7.37, 6.84, 22.3], [1.04, 0.31, 20.47], [3.85, 5.67, 20.21], [6.47, 5.13, 31.66], [0.99, 3.01, 31.84], [6.46, 2.39, 29.9], [4.64, 4.43, 29.87], [6.47, 5.14, 27.98], [0.9, 3.11, 27.98], [6.47, 2.39, 26.09], [4.65, 4.42, 26.1], [6.47, 5.14, 24.21], [0.9, 3.13, 24.19], [6.48, 2.37, 22.26], [4.64, 4.46, 22.32], [6.48, 5.03, 20.38], [1.04, 3.16, 20.26], [3.74, 2.69, 31.66], [5.63, 0.57, 31.84], [4.56, 7.28, 29.9], [1.9, 1.99, 29.87], [3.73, 2.7, 27.98], [5.54, 0.67, 27.98], [4.57, 7.28, 26.09], [1.91, 1.98, 26.1], [3.74, 2.7, 24.22], [5.56, 0.67, 24.2], [4.53, 7.27, 22.37], [1.92, 2.0, 22.32], [3.74, 2.77, 20.5], [5.38, 0.44, 20.38]], "largest_force_eV_per_A": 0.055}, "notes_on_the_results": {"warnings": ["Alone, the slab of Mo₅Ge₃ has rearranged, moving an atom of Ge by 1.2 Å. Its bare levels are that slab's, and the work is measured against it."]}, "run_times": ["structure search with the learned potential PET-MAD and D3 (90 atoms): 188 s on 16 vCPUs (AMD EPYC).", "r²SCAN+rVV10 relaxation of a slab in our DFT code, 8 runs (42 to 90 atoms): 38 to 314 s each on 16 vCPUs (Intel Xeon).", "r²SCAN+rVV10 single point of a slab in our DFT code, 7 runs (42 to 90 atoms): 35 to 134 s each on 16 vCPUs (AMD EPYC, Intel Xeon)."]}